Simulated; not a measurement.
{"formula": "Ba2AgAu3Ge4", "space_group": "P-4m2", "property": "electric field gradients and quadrupole couplings", "method": {"name": "r²SCAN", "program": "dft", "known_error": "In our tests on 74 crystals, 83 quadrupole couplings of various elements lay typically 10% from the measured ones, and within 25% four times in five, though small ones can be far off."}, "notes": ["Spin–orbit coupling is left out, which can move the gradients at and beside Au. In our tests it moved some heavy elements' by next to nothing, and Bi's in Bi₂Se₃ by over half."], "caution": "Some of these results are doubtful; see the notes after them.", "structure": {"cell": {"a": 4.611, "c": 10.718}, "sites": [["Ba", "2g", 0, 0.5, 0.2495], ["Ag", "1a", 0, 0, 0], ["Au", "1b", 0.5, 0.5, 0], ["Au", "2g", 0, 0.5, 0.6233], ["Ge", "1c", 0.5, 0.5, 0.5], ["Ge", "1d", 0, 0, 0.5], ["Ge", "2g", 0, 0.5, 0.8707]], "relaxed_in": "r²SCAN", "starting_structure": "a calculated one from the Alexandria database"}, "values": {"sites": null}, "ground_state": {"method": "r²SCAN", "program": "dft", "energy_above_hull_meV_per_atom": 21, "magnetic_order": "none"}, "notes_on_the_results": {"notes": ["The gradients are for atoms at rest. Vzz is the tensor's principal value of largest size, in 10²¹ V/m², and η its asymmetry. C_Q is the size of eQVzz/h, for ¹⁹⁷Au, which has spin 3/2 and Q = +547 mb (Stone, IAEA, INDC(NDS)-0833, 2021). A site's number counts its element's sites in the structure's order. None is given as a value, since a gradient at Au didn't settle.", "The gradient at Au1 didn't settle, since its Vzz of about +0.11 changes by 0.26 on a coarser mesh of k-points.", "The gradient at Au2 didn't settle, since its Vzz of about −1.74 changes by 0.51 on a coarser mesh of k-points.", "Vzz at other sites: Ba +3.30, Ag −0.36, Ge1 −8.13, Ge2 −8.27, Ge3 −3.77 (with η = 0.91, so of unsure sign).", "At another element's site that isn't called unsure, a coarser mesh of k-points may change the gradient by up to a quarter, or by 0.04 × 10²¹ V/m² where it is small."]}, "run_times": {"this_property": ["r²SCAN single point with electric field gradients (10 atoms, 1,690 k-points, 800 eV cutoff): 97 s on 16 vCPUs (AMD EPYC).", "r²SCAN single point with electric field gradients (10 atoms, 784 k-points, 800 eV cutoff): 3.6 min on 4 vCPUs (AMD EPYC).", "Together these used 40 vCPU-minutes."]}}